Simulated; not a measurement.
{"formula": "PbHgPaBr6", "space_group": "P-31c", "property": "Bader charges", "method": {"name": "r²SCAN+rVV10, with Bader's analysis of the density", "program": "our DFT code", "known_error": "In our tests on over 100 crystals, our DFT code's and VASP's mean charges of an element differed by 0.01 e in the median, and by about 0.3 e at most, in perchlorates, where our DFT code's match a calculation with all the electrons."}, "notes": ["A Bader charge is not an oxidation state: in a salt it's usually smaller, and in an alloy it also counts how the atoms share the space.", "Our own script averages the atoms' charges, and gives any maximum of the density on a bond between two like atoms of a non-metal or metalloid to those atoms.", "The values leave out spin–orbit coupling.", "The remaining notes are on the crystal's structure and ground state.", "Few compounds of Pa have been made, so a missing competing phase is likelier than usual.", "A partly filled 5f shell has several states in r²SCAN, and a calculation can end in one that is up to 0.1 eV per atom above the lowest, with another gap and another ranking of the magnetic orders.", "r²SCAN puts the filled 5f levels of protactinium too high and the empty ones too low, so the real gap may be much wider than r²SCAN's, as it was by 1.5 to 2 eV in our tests of three dioxides.", "The ground state's two gaps alone don't show whether spin–orbit coupling has inverted the bands.", "With spin–orbit coupling a gap in r²SCAN+rVV10 is usually too narrow, unless the bands are inverted, so it needn't be nearer the real one than the gap without.", "r²SCAN+rVV10 can choose the wrong magnetic order, or give one to a crystal that really has none."], "caution": "The crystal's structure or ground state is in some doubt; see the notes after the results.", "structure": {"cell": {"a": 7.673, "c": 14.142}, "sites": [["Pb", "2c", "1/3", "2/3", 0.25], ["Hg", "2b", 0, 0, 0], ["Pa", "2d", "2/3", "1/3", 0.25], ["Br", "12i", 0.0207, 0.3903, 0.6326]], "relaxed_in": "r²SCAN+rVV10", "starting_structure": "a calculated one from the Alexandria database"}, "values": {"mean_charges_e": {"Pb": 1.22, "Hg": 0.02, "Pa": 2.31, "Br": -0.59}, "mean_basin_volumes_Å3": {"Pb": 25.8, "Hg": 43.3, "Pa": 21.1, "Br": 41.8}}, "ground_state": {"method": "r²SCAN+rVV10", "program": "our DFT code", "energy_above_hull_meV_per_atom": 92, "magnetic_order": "ferromagnetic", "kind_of_order_is_decided_in_this_method": false}, "notes_on_the_results": {"notes": ["The basins leave out 5% of the cell, where the density is under 0.001 electrons per bohr³.", "The remaining notes are on the crystal's structure and ground state.", "The crystal's relaxation moved far from the starting structure.", "The crystal's strongest bonds, judged by their lengths, formed layers before its relaxation, and now form a three-dimensional network.", "The ground state's moments on protactinium are the spins alone, without the orbital moments that spin–orbit coupling brings. The real moments on protactinium, and their order, may be quite different, or they may vanish.", "The magnetic order is undecided, since the lowest states are too close to rank with confidence. The spins lie 7.7 Å or more apart and hardly couple, so they would be paramagnetic at all but the lowest temperatures."]}, "run_times": {"this_property": ["Our DFT code, r²SCAN+rVV10 single point with Bader charges (18 atoms, 75 k-points, spin-polarised): 88 s on 16 vCPUs (Intel Xeon)."]}}